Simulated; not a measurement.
{"formula": "Ba5Pt", "space_group": "Pmma", "property": "magnetic ground state among collinear orders", "method": {"name": "r²SCAN", "program": "dft", "known_error": "On metals with no moment on V to Ni or in an f shell in our tests, it told rightly whether a magnet has a net moment or is an antiferromagnet in 4 of 7, gave moments to 7 of 18 that have no magnetic order, and made weak magnets' moments several times too large. Its competing phases and elements may have used any of our builds. Put on one zero, their energies agreed within 0.13 meV per atom in nine of ten, but about one magnetic run in fifty ended in another state."}, "notes": ["The moments are spins alone, and a site's is that within a sphere whose radius is about 0.4 of its atom's shortest bond.", "A label such as Ba1 counts that element's sites, in the structure's order.", "The values with spin–orbit coupling rest on a further run, with no atom moved and the spins started along c. All the others leave it out.", "The polarisation is averaged over about 0.1 eV.", "r²SCAN can give a metal moments that are too large, or that the real one lacks, and can choose the wrong order."], "caution": "Some of these results are doubtful; see the notes after them.", "structure": {"cell": {"a": 12.302, "b": 4.641, "c": 10.864}, "sites": [["Ba", "2a", 0, 0, 0], ["Ba", "2e", 0.25, 0, 0.3827], ["Ba", "2f", 0.25, 0.5, 0.0345], ["Ba", "4j", 0.0884, 0.5, 0.6959], ["Pt", "2e", 0.25, 0, 0.8339]], "relaxed_in": "r²SCAN", "starting_structure": "a calculated one from the Alexandria database"}, "values": {"magnetic_order": "ferromagnetic", "kind_of_order_is_decided_in_this_method": false, "net_moment_μB_per_formula_unit": 0.48, "magnetisation_T": 0.018, "site_moments_μB": {"Ba1": 0.1, "Ba2": 0.07}, "spin_polarisation_at_fermi_level_percent": 3, "with_spin_orbit": {"net_spin_moment_μB_per_formula_unit": 0.34}, "without_it_on_the_same_k_points": {"net_spin_moment_μB_per_formula_unit": 0.37}, "list_of_orders": [{"order": "parallel spins on Ba2 with Ba1 opposed", "energy_meV_per_magnetic_atom": -3.0}, {"order": "parallel spins on Ba2 with Ba1 opposed (0.2 μB on Ba)", "energy_meV_per_magnetic_atom": -0.2}, {"order": "parallel spins", "energy_meV_per_magnetic_atom": 0}, {"order": "weak moments", "energy_meV_per_magnetic_atom": 3.6}, {"order": "spins opposed in all of the Ba2–Ba2 pairs at 4.63 Å (0.2 μB on Ba)", "energy_meV_per_magnetic_atom": 28}]}, "ground_state": {"method": "r²SCAN", "program": "dft", "energy_above_hull_meV_per_atom": 75}, "notes_on_the_results": {"notes": ["By their coarse meshes of k-points, the list's energies can be several meV off.", "The magnetic order is undecided, since the lowest states are too close to rank with confidence. One of them has a net moment of 0.9 μB per formula unit, and the values are for another.", "No state is clearly lower than this one, of those found from 11 collinear starts. The list's distances and energies, per magnetic atom, are from rougher runs with fewer k-points, on the structure relaxed from parallel spins. With the two compared states relaxed and with the full k-points, the best other state (spins opposed in all of the pairs at 4.63 Å) lies 25 meV per magnetic atom higher. The list leaves out the state without moments, which lies at +49. One rougher run, whose opposed spins are slight within the atomic spheres, ended 2.7 meV per magnetic atom above parallel spins, and isn't counted among the other states. So parallel spins may lead by less or not at all. The atoms that count as magnetic here are 2/5 of the Ba."]}}